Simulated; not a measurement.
{"material": "Mo₅Si₃ on CdTe(001)", "family": "metallic compounds on III–V and II–VI semiconductors", "design": {"semiconductor": "CdTe", "face": "(001)", "contact": "Mo5Si3"}, "name": "Mo₅Si₃ on CdTe(001)", "semiconductor": "CdTe", "semiconductor_face": "(001)", "contact": "Mo5Si3", "contact_structure": "relaxed from COD 1537674", "contact_space_group": "I4/mcm", "spin": "none, so any magnetic order is left out", "terminating_element": null, "segregated_element": null, "method": "Periodic cells of alternating semiconductor and contact, each with two interfaces and its own orientation of the contact, which takes the strain. The learned potential PET-MAD chose each cell's endings and arrangement. Our DFT code then relaxed all but the semiconductor's middle in r²SCAN (PAW, 480 eV). A barrier joins r²SCAN's Fermi level to the bulk's HSE06 band edges through the electrostatic potential in that middle, with spin–orbit coupling in the valence edge. It and the interface energy are means of the cell's two interfaces. The interface energy is against the bulk semiconductor and the strained contact, whose strain energy is the learned potential's, at the chemical potentials given, which are in the middle of any range that is left free, and against the pure element for any added atoms. That with no reservoir has each cell at the potentials that favour it least, of those that the two crystals allow. A relaxation has settled once its forces are under 0.12 eV/Å and the next step promises under 0.03 eV, or once they are under 0.35 eV/Å and two steps have gained under 0.03 eV.", "check_against_measurements": {"summary": "This method failed its comparison with measurements on such contacts. Against 47 published barriers of cleanly laid contacts on III–V crystals, nearly all pure metals and two on an antimony-covered face, it was 0.30 eV off (root mean square), and 0.19 eV too low on average. The difference between two contacts on one crystal was 0.22 eV off, which is worse than the 0.17 eV of predicting none, though the difference between two semiconductors under one metal did beat that. These compounds, the ordered alloys and interface energies are unchecked. So these values are this method's, and aren't known to be a real contact's.", "properties": {}}, "notes": ["with one cell, the barrier is that of the arrangement found, and another search could give a different one", "every interface is clean and at 0 K; the search lets the outer 3 to 4 Å of each crystal mix, which for a reactive metal can take up most or all of the contact, as that may be only 11 Å thick", "the search is short and can miss the lowest arrangement, and the barriers have no image lowering or band bending", "the k-mesh is shifted to leave out the zone's centre, so states at a band's very edge aren't sampled; a negative barrier means that the Fermi level lies in the band, and its size is rough", "VASP supplied the band edges' small steps from the k-mesh to the true extrema, and the spin–orbit shift", "the comparison with measurements above has no II–VI crystal; in a separate one, electron barriers on ZnS, ZnTe and CdTe were nearly 0.4 eV too low"], "caution": "Some of these results are doubtful; see the notes after them.", "electron_barrier_eV": 0.47, "hole_barrier_eV": 0.77, "hse06_band_gap_eV": 1.24, "interface_energy_J_per_m2": 1.58, "interface_energy_with_no_reservoir_J_per_m2": 1.92, "values_are": "means over the cells", "cells_without_a_result": 0, "barrier_standard_error_eV": 0.59, "barrier_standard_error_is": "from the difference between a cell's two interfaces", "chemical_potentials_against_the_elements_eV": {"Cd": -0.57, "Te": -0.57, "Mo": -0.32, "Si": -0.53}, "cells": [{"contact_face": "(100)", "contact_strains_percent": [-3.8, -5.2], "area_angstrom2": 86.1, "formula": "Cd26Mo64Si38Te32", "electron_barrier_eV": 0.47, "hole_barrier_eV": 0.77, "interface_energy_J_per_m2": 1.58, "rough_electron_barriers_at_the_semiconductors_upper_and_lower_faces_from_the_field_in_its_middle_eV": [1.07, -0.12], "depth_of_the_deepest_atom_whose_bonding_differs_from_the_bulks_angstrom": 3.5, "k_mesh": [4, 4, 1], "largest_force_eV_per_angstrom": 0.066, "relaxation_settled": true, "thickest_mixed_layer_angstrom": 0.0, "contact_atoms": 102, "contact_atoms_over_3.6_angstrom_from_the_semiconductors": 76, "structure_from_the_learned_potential": {"lattice_angstrom": [[9.278, 0.0, 0.0], [0.0, 9.278, 0.0], [-1.169, -1.309, 40.88]], "species": ["Mo", "Mo", "Mo", "Mo", "Mo", "Mo", "Mo", "Mo", "Si", "Si", "Si", "Si", "Mo", "Mo", "Mo", "Mo", "Si", "Si", "Si", "Si", "Mo", "Mo", "Mo", "Mo", "Te", "Te", "Te", "Te", "Cd", "Cd", "Cd", "Te", "Te", "Te", "Te", "Cd", "Cd", "Cd", "Cd", "Te", "Te", "Te", "Te", "Cd", "Cd", "Cd", "Cd", "Te", "Te", "Te", "Te", "Cd", "Cd", "Cd", "Cd", "Te", "Te", "Te", "Te", "Cd", "Cd", "Cd", "Cd", "Te", "Te", "Te", "Te", "Cd", "Cd", "Cd", "Cd", "Te", "Te", "Te", "Te", "Cd", "Cd", "Cd", "Te", "Te", "Te", "Te", "Si", "Si", "Mo", "Mo", "Mo", "Mo", "Mo", "Mo", "Mo", "Mo", "Si", "Si", "Si", "Si", "Mo", "Mo", "Mo", "Mo", "Si", "Si", "Mo", "Mo", "Mo", "Mo", "Si", "Si", "Mo", "Mo", "Mo", "Mo", "Si", "Si", "Si", "Si", "Mo", "Mo", "Mo", "Mo", "Mo", "Mo", "Mo", "Mo", "Si", "Si", "Si", "Si", "Mo", "Mo", "Mo", "Mo", "Si", "Si", "Mo", "Mo", "Mo", "Mo", "Si", "Si", "Mo", "Mo", "Mo", "Mo", "Si", "Si", "Si", "Si", "Mo", "Mo", "Mo", "Mo", "Mo", "Mo", "Mo", "Mo", "Si", "Si", "Si", "Si"], "cartesian_positions_angstrom": [[7.177, 6.952, -15.954], [7.177, 2.313, -15.954], [3.055, 9.27, -15.956], [3.056, 4.63, -15.954], [0.475, 1.15, -15.163], [0.474, 8.11, -15.164], [0.476, 5.789, -15.161], [0.475, 3.471, -15.163], [5.116, 8.112, -15.12], [5.117, 1.153, -15.121], [5.116, 3.473, -15.116], [5.117, 5.792, -15.117], [3.029, 2.309, -14.338], [3.029, 6.948, -14.338], [7.192, 9.27, -14.299], [7.193, 4.63, -14.297], [8.228, 2.309, -13.546], [8.228, 6.952, -13.546], [2.013, 9.264, -13.557], [2.014, 4.625, -13.554], [5.844, 2.31, -12.983], [5.844, 6.951, -12.983], [4.394, 9.271, -12.947], [4.39, 4.632, -12.934], [3.282, 2.305, -11.624], [3.282, 6.959, -11.624], [6.855, 9.266, -11.524], [6.876, 4.628, -11.522], [4.497, 4.634, -9.722], [4.545, 9.274, -9.674], [9.127, 4.642, -8.664], [9.284, 2.016, -8.368], [9.275, 7.268, -8.364], [4.647, 6.942, -8.058], [4.65, 2.329, -8.057], [7.108, 2.301, -6.534], [7.1, 6.975, -6.529], [2.19, 2.312, -6.537], [2.186, 6.966, -6.537], [6.959, 4.639, -4.92], [6.959, 9.278, -4.92], [2.32, 4.639, -4.92], [2.32, 9.278, -4.92], [0.0, 0.0, -3.28], [0.0, 4.639, -3.28], [4.639, 0.0, -3.28], [4.639, 4.639, -3.28], [0.0, 2.32, -1.64], [0.0, 6.959, -1.64], [4.639, 2.32, -1.64], [4.639, 6.959, -1.64], [2.32, 6.959, 0.0], [2.32, 2.32, 0.0], [6.959, 6.959, 0.0], [6.959, 2.32, 0.0], [2.32, 9.278, 1.64], [2.32, 4.639, 1.64], [6.959, 9.278, 1.64], [6.959, 4.639, 1.64], [4.639, 4.639, 3.28], [4.639, 0.0, 3.28], [9.278, 4.639, 3.28], [9.278, 0.0, 3.28], [4.639, 6.959, 4.92], [4.639, 2.32, 4.92], [9.278, 6.959, 4.92], [9.278, 2.32, 4.92], [6.947, 2.327, 6.549], [6.93, 6.948, 6.564], [2.328, 2.361, 6.606], [2.34, 6.877, 6.604], [7.315, 0.006, 8.087], [6.512, 4.629, 8.108], [2.496, 4.617, 8.31], [2.669, -0.011, 8.346], [9.13, 4.707, 8.897], [5.15, 0.302, 9.775], [0.93, 0.008, 10.5], [8.398, 6.909, 10.72], [8.516, 2.28, 10.725], [5.39, 5.416, 11.945], [2.521, 3.314, 11.982], [5.371, 1.016, 12.32], [2.459, 7.918, 12.522], [0.034, 8.02, 13.073], [7.848, 1.005, 13.079], [7.92, 5.645, 13.106], [-0.008, 3.394, 13.137], [4.646, 7.996, 13.664], [3.24, 0.973, 13.686], [3.272, 5.666, 13.674], [4.651, 3.27, 13.682], [0.848, 1.011, 14.075], [0.902, 5.699, 14.071], [7.044, 7.972, 14.071], [7.012, 3.324, 14.066], [6.004, 5.638, 14.829], [1.897, 3.345, 14.868], [6.006, 1.001, 14.909], [1.895, 7.969, 15.027], [3.938, 2.165, 15.825], [3.963, 6.804, 15.816], [8.58, 2.172, 15.742], [8.586, 6.803, 15.746], [8.588, 4.491, 15.768], [8.586, 9.129, 15.78], [3.953, 4.486, 15.802], [3.954, 9.124, 15.84], [1.859, 5.63, 16.554], [1.855, 1.024, 16.564], [6.038, 3.338, 16.543], [6.038, 7.951, 16.546], [0.886, 3.326, 17.421], [0.878, 7.964, 17.445], [7.0, 5.648, 17.417], [7.002, 1.012, 17.423], [4.642, 5.642, 18.017], [4.645, 1.006, 18.019], [3.247, 3.329, 18.021], [3.244, 7.964, 18.023], [7.895, 3.327, 18.51], [7.892, 7.963, 18.514], [-0.002, 5.647, 18.512], [-0.002, 1.014, 18.513], [5.524, 3.326, 19.081], [5.521, 7.961, 19.081], [2.369, 5.644, 19.087], [2.37, 1.009, 19.089], [1.39, 3.327, 19.968], [1.391, 7.965, 19.971], [6.502, 5.644, 19.97], [6.502, 1.006, 19.969], [8.584, 4.488, 20.755], [8.583, 9.127, 20.755], [3.947, 4.483, 20.765], [3.947, 9.122, 20.766], [3.947, 6.803, 20.766], [3.948, 2.164, 20.765], [8.583, 6.807, 20.757], [8.583, 2.169, 20.757], [6.5, 7.964, 21.539], [6.5, 3.325, 21.54], [1.39, 5.644, 21.54], [1.39, 1.006, 21.54], [5.517, 5.645, 22.429], [5.517, 1.006, 22.429], [2.376, 7.964, 22.429], [2.376, 3.324, 22.429], [0.002, 7.962, 23.0], [0.002, 3.323, 23.001], [7.885, 5.644, 23.004], [7.885, 1.005, 23.004], [3.251, 5.642, 23.526], [3.251, 1.004, 23.526], [4.646, 7.964, 23.531], [4.646, 3.324, 23.532], [0.886, 5.641, 24.059], [0.886, 1.002, 24.058], [7.004, 7.963, 24.068], [7.003, 3.324, 24.07]]}, "structure_relaxed_in_r2scan": {"lattice_angstrom": [[9.278, 0.0, 0.0], [0.0, 9.278, 0.0], [-1.195, -1.314, 41.022]], "species": ["Mo", "Mo", "Mo", "Mo", "Mo", "Mo", "Mo", "Mo", "Si", "Si", "Si", "Si", "Mo", "Mo", "Mo", "Mo", "Si", "Si", "Si", "Si", "Mo", "Mo", "Mo", "Mo", "Te", "Te", "Te", "Te", "Cd", "Cd", "Cd", "Te", "Te", "Te", "Te", "Cd", "Cd", "Cd", "Cd", "Te", "Te", "Te", "Te", "Cd", "Cd", "Cd", "Cd", "Te", "Te", "Te", "Te", "Cd", "Cd", "Cd", "Cd", "Te", "Te", "Te", "Te", "Cd", "Cd", "Cd", "Cd", "Te", "Te", "Te", "Te", "Cd", "Cd", "Cd", "Cd", "Te", "Te", "Te", "Te", "Cd", "Cd", "Cd", "Te", "Te", "Te", "Te", "Si", "Si", "Mo", "Mo", "Mo", "Mo", "Mo", "Mo", "Mo", "Mo", "Si", "Si", "Si", "Si", "Mo", "Mo", "Mo", "Mo", "Si", "Si", "Mo", "Mo", "Mo", "Mo", "Si", "Si", "Mo", "Mo", "Mo", "Mo", "Si", "Si", "Si", "Si", "Mo", "Mo", "Mo", "Mo", "Mo", "Mo", "Mo", "Mo", "Si", "Si", "Si", "Si", "Mo", "Mo", "Mo", "Mo", "Si", "Si", "Mo", "Mo", "Mo", "Mo", "Si", "Si", "Mo", "Mo", "Mo", "Mo", "Si", "Si", "Si", "Si", "Mo", "Mo", "Mo", "Mo", "Mo", "Mo", "Mo", "Mo", "Si", "Si", "Si", "Si"], "cartesian_positions_angstrom": [[7.204, 6.951, -16.039], [7.205, 2.316, -16.043], [3.063, 9.272, -16.043], [3.065, 4.634, -16.036], [0.499, 1.153, -15.229], [0.499, 8.113, -15.229], [0.499, 5.792, -15.226], [0.5, 3.475, -15.226], [5.13, 8.114, -15.167], [5.13, 1.153, -15.167], [5.131, 3.475, -15.162], [5.131, 5.792, -15.162], [3.046, 2.314, -14.316], [3.045, 6.953, -14.316], [7.207, 9.272, -14.319], [7.208, 4.633, -14.316], [8.217, 2.311, -13.659], [8.218, 6.956, -13.657], [2.059, 9.273, -13.649], [2.061, 4.634, -13.643], [5.873, 2.313, -12.996], [5.874, 6.954, -12.996], [4.399, 9.272, -12.977], [4.398, 4.634, -12.96], [3.32, 2.306, -11.603], [3.319, 6.962, -11.603], [6.795, 9.272, -11.472], [6.827, 4.634, -11.468], [4.517, 4.637, -9.678], [4.557, 9.276, -9.622], [9.059, 4.639, -8.776], [9.268, 2.01, -8.372], [9.267, 7.268, -8.372], [4.628, 6.941, -8.009], [4.628, 2.334, -8.009], [7.106, 2.305, -6.53], [7.106, 6.973, -6.53], [2.15, 2.316, -6.532], [2.149, 6.962, -6.532], [6.959, 4.639, -4.92], [6.959, 9.278, -4.92], [2.32, 4.639, -4.92], [2.32, 9.278, -4.92], [0.0, 0.0, -3.28], [0.0, 4.639, -3.28], [4.639, 0.0, -3.28], [4.639, 4.639, -3.28], [0.0, 2.32, -1.64], [0.0, 6.959, -1.64], [4.639, 2.32, -1.64], [4.639, 6.959, -1.64], [2.32, 6.959, 0.0], [2.32, 2.32, 0.0], [6.959, 6.959, 0.0], [6.959, 2.32, 0.0], [2.32, 9.278, 1.64], [2.32, 4.639, 1.64], [6.959, 9.278, 1.64], [6.959, 4.639, 1.64], [4.639, 4.639, 3.28], [4.639, 0.0, 3.28], [9.278, 4.639, 3.28], [9.278, 0.0, 3.28], [4.639, 6.959, 4.92], [4.639, 2.32, 4.92], [9.278, 6.959, 4.92], [9.278, 2.32, 4.92], [6.941, 2.364, 6.54], [6.926, 6.947, 6.561], [2.326, 2.393, 6.613], [2.336, 6.885, 6.597], [7.364, 0.028, 8.03], [6.528, 4.646, 8.123], [2.525, 4.648, 8.315], [2.696, 0.006, 8.303], [9.152, 4.722, 8.894], [5.198, 0.276, 9.716], [0.988, 0.051, 10.511], [8.401, 6.942, 10.708], [8.512, 2.275, 10.722], [5.375, 5.438, 11.897], [2.523, 3.243, 11.912], [5.336, 0.941, 12.282], [2.49, 7.926, 12.503], [0.092, 7.991, 13.067], [7.814, 1.006, 13.075], [7.914, 5.61, 13.059], [0.032, 3.402, 13.135], [4.657, 7.979, 13.65], [3.214, 0.968, 13.664], [3.241, 5.639, 13.61], [4.658, 3.26, 13.613], [0.836, 1.013, 14.093], [0.889, 5.675, 14.096], [7.054, 7.951, 14.058], [7.022, 3.322, 14.071], [5.997, 5.639, 14.797], [1.897, 3.328, 14.926], [6.009, 0.987, 14.843], [1.882, 7.965, 15.009], [3.954, 2.155, 15.805], [3.941, 6.79, 15.793], [8.572, 2.158, 15.764], [8.572, 6.795, 15.76], [8.574, 4.485, 15.778], [8.567, 9.118, 15.768], [3.957, 4.476, 15.772], [3.951, 9.113, 15.827], [1.856, 5.622, 16.595], [1.861, 1.01, 16.588], [6.035, 3.326, 16.548], [6.024, 7.948, 16.558], [0.847, 3.319, 17.441], [0.849, 7.959, 17.443], [7.015, 5.637, 17.425], [7.014, 1.0, 17.429], [4.67, 5.632, 18.009], [4.665, 1.003, 18.019], [3.209, 3.321, 18.004], [3.215, 7.95, 18.021], [7.866, 3.318, 18.551], [7.864, 7.958, 18.547], [0.012, 5.642, 18.547], [0.011, 1.001, 18.546], [5.496, 3.316, 19.1], [5.5, 7.958, 19.109], [2.385, 5.641, 19.12], [2.381, 0.996, 19.12], [1.39, 3.319, 19.973], [1.385, 7.959, 19.987], [6.49, 5.638, 19.974], [6.494, 0.999, 19.983], [8.58, 4.479, 20.792], [8.578, 9.118, 20.79], [3.944, 4.477, 20.791], [3.946, 9.116, 20.791], [3.945, 6.798, 20.79], [3.943, 2.161, 20.787], [8.576, 6.799, 20.792], [8.58, 2.16, 20.792], [6.489, 7.959, 21.619], [6.488, 3.319, 21.612], [1.39, 5.641, 21.607], [1.39, 0.999, 21.608], [5.497, 5.637, 22.467], [5.496, 1.003, 22.467], [2.388, 7.958, 22.466], [2.388, 3.32, 22.465], [0.018, 7.959, 23.031], [0.018, 3.319, 23.031], [7.868, 5.638, 23.037], [7.867, 1.002, 23.036], [3.229, 5.638, 23.577], [3.228, 1.001, 23.578], [4.654, 7.959, 23.585], [4.652, 3.32, 23.585], [0.873, 5.639, 24.157], [0.872, 1.002, 24.158], [7.012, 7.958, 24.162], [7.011, 3.32, 24.162]]}}], "notes_on_the_results": {"notes": ["in cell 1 the two interfaces together are rich in the semiconductor's anions, as the search could choose among a face's endings and add atoms; a real contact with fewer to draw on could have another barrier", "at electron barriers under 0.12 eV the Fermi level is inside r²SCAN's own conduction band, whose electrons may hold the barrier up", "the search could add or remove atoms at the chemical potentials given, as if from a reservoir, and the interface energy includes what that gained; had the two crystals been their only source, with pure elements left over, the same cells would give 1.92 J/m², or less if those elements reacted in turn", "the calculated gap is 0.2 to 0.4 eV narrower than the measured one"]}, "run_times": ["structure search with the learned potential PET-MAD (160 atoms): 1,023 s on 16 vCPUs (AMD EPYC).", "r²SCAN relaxation in our DFT code (160 atoms): 499 s on 16 vCPUs (Intel Xeon).", "r²SCAN single point in our DFT code (160 atoms): 535 s on 60 vCPUs (AMD EPYC)."]}